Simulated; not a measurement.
{"material": "amorphous W₈₀Si₂₀", "nominal_atomic_percent": {"Si": 20.0, "W": 80.0}, "how_its_cells_were_made": "The learned potential PET-MAD-S 1.6 cooled 6 melts of about 100 atoms (starting temperature 3100 to 3500 K) at 34 to 38 K/ps, with its pressure corrected to DFT's, to 45% of their starting temperature, and then to 300 K in a few ps. VASP, in r²SCAN at one k-point, without spin, then relaxed each glass's atoms and volume at 0 K. So fast a quench leaves more disorder than a real glass has, and the composition may really crystallise or unmix.", "cell": "Number 1 of 6. One cell's values scatter about the glass's.", "atoms_in_the_cell": {"Si": 20, "W": 80}, "structure": {"method": "A learned potential's quench, relaxed in r²SCAN by VASP.", "cubic_cell_side_angstrom": 11.59, "positions_angstrom": {"Si": [[11.52, 9.56, 8.93], [2.75, 11.1, 5.27], [9.23, 4.43, 6.98], [10.5, 7.11, 8.97], [4.65, 1.91, 6.03], [4.24, 4.98, 4.97], [4.38, 6.78, 1.0], [3.52, 9.75, 3.34], [9.55, 0.85, 5.42], [9.37, 6.7, 2.45], [0.21, 3.5, 11.42], [7.47, 11.11, 7.19], [0.53, 6.88, 4.89], [2.8, 7.21, 10.61], [5.28, 3.13, 10.72], [11.33, 4.22, 5.21], [3.77, 10.94, 8.93], [8.91, 7.53, 10.76], [5.72, 6.27, 3.13], [1.5, 0.57, 0.13]], "W": [[0.98, 0.38, 8.95], [7.36, 4.92, 11.35], [5.21, 6.08, 7.36], [5.69, 1.18, 8.35], [5.48, 8.81, 2.21], [4.9, 7.75, 5.13], [10.18, 11.33, 7.78], [6.21, 10.14, 4.56], [0.22, 8.07, 11.21], [8.67, 1.75, 2.91], [4.8, 10.68, 6.66], [2.87, 5.54, 8.51], [2.56, 6.84, 6.17], [3.64, 10.88, 0.96], [1.78, 4.9, 3.75], [5.99, 3.01, 3.78], [10.7, 4.26, 2.66], [0.37, 11.5, 5.83], [7.71, 2.46, 10.26], [7.6, 9.62, 11.4], [10.38, 1.77, 10.0], [8.58, 6.79, 7.33], [10.51, 11.19, 3.29], [6.19, 10.02, 9.04], [9.33, 3.31, 0.59], [7.2, 4.66, 8.67], [6.25, 0.16, 2.02], [0.63, 10.15, 1.61], [10.36, 8.63, 3.97], [11.17, 2.38, 7.0], [2.89, 3.98, 10.94], [11.55, 2.06, 4.13], [10.74, 10.82, 10.88], [4.49, 4.43, 1.72], [8.84, 9.11, 8.69], [4.53, 0.53, 3.9], [11.09, 8.42, 6.65], [9.86, 4.3, 9.42], [0.26, 7.16, 2.41], [7.81, 4.8, 2.66], [4.86, 8.87, 11.11], [4.27, 3.44, 8.29], [8.25, 0.02, 9.57], [7.21, 7.26, 1.08], [3.99, 1.9, 1.32], [0.69, 5.59, 10.06], [4.1, 8.34, 8.48], [2.49, 8.41, 1.26], [6.7, 8.54, 6.81], [8.91, 9.86, 5.64], [2.08, 9.8, 7.22], [8.09, 10.05, 2.73], [6.46, 3.46, 6.54], [1.7, 2.96, 1.83], [1.2, 3.13, 8.98], [4.97, 5.74, 10.33], [3.29, 1.43, 10.14], [8.85, 3.28, 4.89], [2.61, 1.28, 7.22], [6.99, 5.64, 5.37], [1.29, 9.26, 4.29], [10.35, 5.83, 0.27], [5.81, 0.44, 10.97], [3.19, 7.05, 3.34], [7.65, 7.79, 4.07], [6.97, 0.97, 5.25], [1.85, 0.41, 3.04], [6.74, 7.41, 9.47], [1.38, 7.67, 8.58], [3.14, 2.71, 4.04], [11.1, 1.46, 1.34], [9.8, 8.92, 1.19], [8.49, 2.05, 7.66], [8.68, 0.35, 0.7], [2.09, 9.83, 10.43], [9.74, 6.07, 4.88], [1.66, 5.61, 1.05], [2.02, 3.92, 6.4], [6.71, 2.64, 1.2], [0.03, 5.53, 7.32]]}}, "density": {"method": "The volume that VASP's r²SCAN gave after the learned potential's quench.", "known_error": "Against 31 measured amorphous metals it was 3% high on average, and its root-mean-square error in a change was 9%.", "g_per_cm3": 16.3}, "resistivity": {"method": "Calculated by the Kubo–Greenwood formula, in r²SCAN without spin, by our plane-wave PAW DFT code, at 500 eV on a shifted 3×3×3 mesh. The formula's delta function is broadened to a half-width of 0.1 eV at 1/e of its height. The conductivity is averaged over the axes. The structure is VASP's relaxed one, with no thermal motion, so the temperature enters only by the Fermi function. Spin–orbit coupling, localisation beyond the cell, and a real sample's impurities, voids and surfaces are left out.", "known_error": "It narrowly missed our bar on 93 measured amorphous metals with under 40% of Mn, Fe and Co. It was about 10% low on average, and the root-mean-square error of the logarithm was 26% (32% among films), against 53% for one constant. By a split made afterwards, the 71 that are based on transition metals give 21% against 28%, with 83% of clearly different pairs in the right order, where our bar is 85%. All ten that measure over 300 µΩ cm came out at 0.4 to 0.7 of that. Only one of the 93 held nitrogen, and none was a boride or phosphide of an early transition metal.", "cautions": ["Some of these results are doubtful; see the notes after them."], "at_300_k_microohm_cm": 184.0, "at_other_broadenings_microohm_cm": {"0.05 eV": 194.0, "0.2 eV": 172.0, "0.4 eV": 156.0}, "notes_on_the_results": {"cautions": ["In this cell, the program found no broadening at which the conductivity is level at 300 K.", "Among the checked alloys that were calculated at 100 to 200 µΩ cm, one constant did as well as this method (22%), so a small difference from another such alloy may not be real."]}}, "density_of_states": {"method": "Our sums over the same levels, in r²SCAN without spin, by our plane-wave PAW DFT code, each broadened by exp(−x²/s²) with s = 0.15 eV, and counting both spins.", "known_error": "It wasn't checked against measurements. A measured Sommerfeld coefficient is larger than the bare one, by the electrons' coupling to vibrations and spins.", "at_the_fermi_level_per_ev_and_atom": 0.54}, "run_times": ["r²SCAN ground state and Kubo–Greenwood sums in our DFT code (100 atoms): 211 s on 16 vCPUs (AMD EPYC)."]}